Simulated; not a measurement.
{"formula": "Cs2InAlCl6", "space_group": "Fm-3m", "property": "effective masses", "method": {"name": "r²SCAN+rVV10 without spin–orbit coupling or phonons, as the bare bands' conductivity masses, averaged over each edge's carriers at 300 K", "program": "The DFT code and BoltzTraP2 26.3.1", "known_error": "In our tests against HSE06 with spin–orbit coupling, r²SCAN's mean masses were 8% off for the electrons of 12 semiconductors and 13% off for the holes of nine, which were mostly too light."}, "notes": ["The distance to the next band is the least at one k-point, among the states within 0.1 eV of the edge.", "The remaining notes are on the crystal's structure and ground state.", "The gap of a halide in r²SCAN+rVV10 is typically 25 to 35% too narrow, by our tests."], "values": {"electron_mass_mₑ": 0.45, "electron_density_of_states_mass_mₑ": 1.1, "effective_density_of_conduction_states_at_300_K_per_cm3": 2.9e+19, "conduction_bottom_at": "L", "distance_to_the_next_conduction_band_eV": 1.57, "hole_mass_mₑ": 1.1, "hole_density_of_states_mass_mₑ": 5.5, "effective_density_of_valence_states_at_300_K_per_cm3": 3.2e+20, "valence_top_at": "X", "distance_to_the_next_valence_band_eV": 1.56}, "structure": {"cell": {"a": 10.615}, "sites": [["Cs", "8c", 0.25, 0.25, 0.25], ["In", "4a", 0, 0, 0], ["Al", "4b", 0.5, 0.5, 0.5], ["Cl", "24e", 0.2802, 0, 0]], "relaxed_in": "r²SCAN+rVV10", "starting_structure": "a calculated one from the Materials Project"}, "ground_state": {"method": "r²SCAN+rVV10", "program": "dft", "energy_above_hull_meV_per_atom": 48, "magnetic_order": "none"}, "run_times": {"this_property": ["r²SCAN+rVV10 single point with band energies, 2 runs (10 atoms, 3×3×3 k-mesh): 8 s (bands at 16 k-points) and 16 s (bands at 41 k-points) on 4 vCPUs (Intel Xeon).", "r²SCAN+rVV10 single point with band energies, 4 runs (10 atoms, 3×3×3 k-mesh): from 6 s (bands at 205 k-points) to 13 s (bands at 320 k-points) on 16 vCPUs, summing to 43 s.", "BoltzTraP2, band interpolation and Boltzmann transport (10 atoms, 2 bands, 311 irreducible k-points): 8 s on 4 vCPUs (Intel Xeon).", "Together these used 14 vCPU-minutes."]}}